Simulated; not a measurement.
{"formula": "Ba2CuAl7", "space_group": "P-4m2", "property": "optical response and colour of a metal", "method": {"name": "r²SCAN", "program": "dft", "known_error": "In our tests on 21 metals, its reflectance near 633 nm missed the measured one by 4 percentage points in the median, but by 19 to 28 in copper, TiN and AuAl₂, and in an earlier test by 38 in VN."}, "notes": ["The spectrum is that of independent particles, without local fields or spin–orbit coupling. The free electrons' damping isn't calculated, but taken as 0.1 eV. The transitions between bands are smeared by 0.1 eV, and their lifetimes, which would smooth peaks and dips, are left out.", "A reflectance is a flat surface's at normal incidence, and the colour is that of its mirror reflection in daylight. They and ε are means over polarisations. The film is free-standing and has that mean ε, and the sunlight is AM1.5G. The sphere is far smaller than the wavelength, and a value for a range is a mean over photon energy.", "The lowest plasmon is taken as the first energy at which ε₁ rises through zero with an ε₂ under 2, or under 5 if that zero is sharp. The strongest peak of energy loss can lie far higher. Over 8 eV ε₁ often grazes zero, so the plasmon can be many eV wide, and another zero could have counted. Its energy hasn't been tested against measurement."], "values": {"unscreened_plasma_energy_of_free_electrons_eV": 3.68, "least_unscreened_plasma_energy_over_polarisations_eV": 2.65, "polarisation_of_plasmon_and_onset": "across c", "lowest_plasmon_eV": 11.8, "interband_onset_eV": null, "reflectance_percent": {"450 nm": 59, "550 nm": 58, "633 nm": 58, "650 nm": 58}, "permittivity_at_633_nm": {"ε1": 0.68, "ε2": 29}, "interband_ε2": {"0.5 eV": 53, "0.75 eV": 36, "1 eV": 26, "1.25 eV": 22, "1.5 eV": 19, "2 eV": 28, "3 eV": 17, "5 eV": 4.6}, "colour_CIELAB": {"L*": 81, "a*": 1, "b*": -1, "C*": 2}, "sunlight_absorbed_by_an_opaque_piece_percent": 41, "daylight_through_a_10_nm_film_percent": 18, "width_of_hyperbolic_range_eV": 0.0, "absorption_of_a_small_sphere_in_water_um2_per_um3": {"400 to 700 nm": 12, "700 to 1350 nm": 5.5}, "mean_interband_ε2_from_800_to_2500_nm": 29}, "structure": {"cell": {"a": 4.51, "c": 11.29}, "sites": [["Ba", "2g", 0, 0.5, 0.2468], ["Cu", "1a", 0, 0, 0], ["Al", "1b", 0.5, 0.5, 0], ["Al", "1c", 0.5, 0.5, 0.5], ["Al", "1d", 0, 0, 0.5], ["Al", "2g", 0, 0.5, 0.6349], ["Al", "2g", 0, 0.5, 0.8797]], "relaxed_in": "r²SCAN", "starting_structure": "a calculated one from the Alexandria database"}, "ground_state": {"method": "r²SCAN", "program": "dft", "energy_above_hull_meV_per_atom": 61, "magnetic_order": "none"}, "notes_on_the_results": {"notes": ["The free electrons' plasma energy is 3.68 eV (4.1 across c and 2.6 along c). The plasmon is given for light polarised across c, where the crystal conducts best. That polarisation's ε₁ first rises through zero at 1.29 eV, but with an ε₂ of 19 that is too damped to count as a plasmon. The lowest zero that is sharp, or has little loss, is the plasmon at 11.80 eV.", "Up to 8 eV, the mean ε₂ of the transitions between bands has a local peak of 30 at 1.9 eV. For light polarised across c, the ε₂ of the transitions between bands is already over 1 at 0.3 eV, the lowest energy that is looked at, so no onset is given. A clear window, in which it stays under 1 just above the plasmon, is looked for only where the plasmon lies under 5 eV.", "At 633 nm, depending on the polarisation, it reflects 61% across c and 53% along c, a contrast of 8 points.", "Between 0.5 and 5 eV, a small sphere of it in water absorbs with its most prominent peak at 1.40 eV, where its cross-section for each volume is 6.9 μm² per μm³ and ε is 3.9 + 18i for the polarisation that absorbs most. By 5 eV that cross-section has risen further, to 105. The sphere's plasmon needs ε₁ near −3.5 and a small ε₂.", "From 1.98 eV to 2.57 eV, ε₁ is negative for one polarisation and positive for another, and that is the widest of several such stretches. But to count as hyperbolic it has to be larger in size than ε₂ in both, and no such range is 0.05 eV wide. Within that stretch it comes nearest at 2.28 eV, where ε is −5.1 + 25i across c and 1.2 + 18i along c."]}, "run_times": {"this_property": ["r²SCAN single point with independent-particle optics (10 atoms, 256 k-points, 128-point k-mesh for the optics, 106 bands, k·p interpolation between the k-points): 64 s on 4 vCPUs (AMD EPYC)."]}}